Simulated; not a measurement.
{"formula": "La2MnPt6B", "space_group": "R-3m", "property": "altermagnetism and spin splitting", "method": {"name": "r²SCAN", "program": "dft", "known_error": "Its classing of a given order agreed with a second analysis for all 137 antiferromagnets in our tests, so it is as sure as the calculated order and structure."}, "notes": ["The values leave out spin–orbit coupling.", "The remaining notes are on the crystal's structure and ground state.", "r²SCAN can give a metal moments that are too large, or that the real one lacks, and can choose the wrong order."], "values": {"is_altermagnet": false, "largest_spin_moment_within_a_sphere_μB": 3.92}, "structure": {"cell": {"a": 5.735, "c": 19.645}, "sites": [["La", "6c", 0, 0, 0.2836], ["Mn", "3a", 0, 0, 0], ["Pt", "18h", 0.1601, 0.8399, 0.1044], ["B", "3b", 0, 0, 0.5]], "relaxed_in": "r²SCAN", "starting_structure": "a calculated one from the Alexandria database"}, "ground_state": {"method": "r²SCAN", "program": "dft", "energy_above_hull_meV_per_atom": 70, "magnetic_order": "antiferromagnetic"}, "notes_on_the_results": {"notes": ["In the calculated order, spins are parallel out to 5.74 Å, and opposed in all of the Mn–Mn pairs at 7.34 Å and in all at 9.31 Å. The real crystal's pattern can be another.", "It isn't an altermagnet, since a translation takes one spin's atoms to the other's, which makes the two spins' bands the same at every k-point. None of the orders that were searched is one."]}}